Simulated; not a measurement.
{"formula": "As2S5", "space_group": "Fdd2", "property": "lattice thermal conductivity", "of": {"temperature_K": 600}, "method": {"name": "the phonons' Boltzmann equation by relaxation times, with three-phonon and isotope scattering, and wave-like tunnelling between branches, on forces from r²SCAN+rVV10", "program": "The DFT code and phono3py 4.13, with our own scripts for the force constants", "known_error": "In our tests near 300 K, some in PBEsol, crystals that were too anharmonic for this method or had imaginary modes came out at 0.3 to 4 times the measured value."}, "notes": ["An element's sites are numbered in the order in which the structure lists them.", "Wavevectors q are in the reciprocal axes of the conventional cell.", "The remaining notes are on the crystal's structure and ground state.", "The gap in r²SCAN+rVV10 is typically 20 to 30% too narrow, by our tests."], "caution": "Some of these results are doubtful; see the notes after them.", "values": {"conductivity_W_per_m_K": null}, "structure": {"cell": {"a": 10.82, "b": 22.8, "c": 6.249}, "sites": [["As", "16b", 0.0808, 0.0623, 0], ["S", "8a", 0, 0, 0.2463], ["S", "16b", 0.0248, 0.1501, 0.1467], ["S", "16b", 0.0815, 0.4423, 0.2496]], "relaxed_in": "r²SCAN+rVV10", "starting_structure": "a calculated one from the Open Quantum Materials Database"}, "ground_state": {"method": "r²SCAN+rVV10", "program": "dft", "energy_above_hull_meV_per_atom": 65, "magnetic_order": "none"}, "notes_on_the_results": {"notes": ["The conductivity isn't settled, since the fitted force constants give imaginary phonons, among them one of 9i cm⁻¹ at q = (2/3, 0, 0) (in the Brillouin zone of Fdd2), with 55% of its kinetic energy on S (23% on S3 and 21% on S2) and 45% on As, which may be the fit's error or a real instability.", "With the imaginary modes simply left out, phono3py gives 0.40 W/(m K) at 600 K, as a mean over directions, with principal values from 0.25 to 0.54. That is by relaxation times and tunnelling, and without four-phonon scattering. It may be far off, and counts as no value. In our test in DFT, five real crystals with modes of up to 110i cm⁻¹ came out at 0.3 to 1.9 times their measured conductivities.", "Its harmonic spectrum, by frozen waves, leaves it unsettled whether any mode is imaginary. The lowest came out at 11i cm⁻¹ at q = (2/3, 0, 0)."]}, "run_times": {"this_property": ["Drawing of randomly displaced supercells: 1 s on 4 vCPUs (Intel Xeon).", "r²SCAN+rVV10 single point, 104 runs: from 7 s (42 atoms, 6 k-points) to 65 s (70 atoms, 12 k-points) on 16 vCPUs, summing to 28 min.", "r²SCAN DFPT permittivity and Born charges with their ground state (14 atoms, 48 k-points, further k-points of its own for the field's response): 19 s on 16 vCPUs (AMD EPYC).", "phono3py, harmonic phonons, after a fit of force constants to given forces (14 atoms, 540 q-points): 81 s on 16 vCPUs (Intel Xeon).", "phono3py, phonon Boltzmann transport by relaxation times with three-phonon scattering, after a fit of force constants to given forces (14 atoms, 540 q-points): 2.9 min on 16 vCPUs (Intel Xeon).", "Together these used 8.8 vCPU-hours."]}}